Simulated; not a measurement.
{"title": "Co-reactant's ligand exchange, on amorphous InGaZnO₄ with 6.9 OH per nm²: first SnBr₄ binds at O–H and loses Br as HBr; and in this step H₂O replaces the grafted group's Br with OH, releasing HBr", "sort": "co-reactant's ligand exchange", "process": "Steps of this sort occur in a co-reactant's half-cycle of atomic layer deposition. These molecules and this surface are one of many combinations that were calculated for comparison, and need not be a working process.", "equation": "O–SnBr₃* + H₂O → O–SnBr₂(OH)* + HBr", "notation": "A star marks what is bound to the surface. The atoms before a grafted atom count the surface's hydrogens that its ligands have taken, and it may be bonded to more.", "surface": "amorphous InGaZnO₄ with 6.9 OH per nm², carrying the product of O–H* + SnBr₄ → O–SnBr₃* + HBr. Its Sn atom is bonded to three O of the face's own", "molecules": ["SnBr₄, tin tetrabromide", "H₂O, water", "HBr, hydrogen bromide"], "series": [{"series": "on several surfaces: first SnBr₄ binds at X–H and loses Br as HBr; and in this step H₂O replaces the grafted group's Br with OH, releasing HBr", "what_changes": "the surface", "here": "amorphous InGaZnO₄ with 6.9 OH per nm²"}, {"series": "on amorphous InGaZnO₄ with 6.9 OH per nm²: first SnL₄ binds at O–H and loses L as HL; and in this step H₂O replaces the grafted group's L with OH, releasing HL", "what_changes": "the ligand L", "here": "Br"}], "method": {"slab": "The slab was cut from a glass that the learned potential PET-MAD-S 1.6 quenched from the melt, and that r²SCAN+rVV10 relaxed to zero stress. Its lower part is held, and carries three split water molecules. That potential placed the water, and annealed the slab, and r²SCAN+rVV10 then chose among several forms. This is one patch of 1.2 nm² of one glass, whose sites differ from each other and from other patches'. For this record DFT relaxed all but the 49 held atoms of the slab's 108 (Ga₁₂In₁₂SnZn₁₂H₁₃O₅₅Br₃), in a periodic cell of 10.83 by 10.76 Å at 88° (1.16 nm²) that is 27.5 Å high.", "dft": "Plane-wave PAW DFT in our DFT code, with a cutoff of 540 eV (around which the plane waves fade out), the Γ point alone, Gaussian smearing of 0.01 eV and a dipole correction. Each gas is one molecule in a box, at the same cutoff. Structures were converged on r²SCAN+rVV10's own forces, to 0.03 eV/Å unless a doubt says otherwise, by our optimiser, in which a learned potential only chooses the next point. Each energy is then a single point with a search for lower electronic states, magnetic ones included. The values in HSE06-D3(BJ), rev-vdW-DF2, RPBE and ωB97M-V are such single points on r²SCAN+rVV10's structures, and not those methods' own minima or saddles. RPBE has no dispersion term, so can put a state that dispersion binds, as it does a large adsorbed molecule, far too high.", "search": "Paths were searched with the potential PET-MAD (PET-MAD-S 1.6, learned from r²SCAN without spin), with D3(BJ) added. From 7 choices of reacting atoms it relaxed 261 poses with the bonds half made, tried to climb from 42 of them to saddles, and drove the bonds from 52 other starts, and found 11 paths, repeats included. The choices were of these sorts: at the grafted Sn, with the molecule's hydrogen going straight to the Br; at the grafted Sn, with the molecule's proton passed on by an OH bonded to one In and one Zn; at the grafted Sn, with the molecule's proton passed on by an OH bonded to two Zn; at the grafted Sn, with the molecule's proton passed on by an OH bonded to two Ga; at the grafted Sn, with the molecule's proton passed on by an OH bonded to one Ga. A second learned potential made 175 further searches for saddles and relaxed 200 poses of the adsorbed gas. 5 of the lowest paths were then tried in DFT. The record gives one that runs downhill from the gas if there is one, and otherwise the lowest, preferring those without side reactions. Each saddle has a negative curvature in DFT, and was followed down on both sides. A lower path, or another reaction altogether, may exist. Any barrier between the gas and the path's start wasn't searched for in DFT.", "zero_point_terms": "They are harmonic, from the vibrations of 10 atoms at and around the reacting bonds, with all the others held. Each is for r²SCAN+rVV10's own states, and needn't suit a method whose value is between others.", "warnings": "The optimiser's points go through the program's interface for dynamics, which can warn of a trajectory's energy whenever the search jumps to an unrelated structure. A real change of electronic state at a given structure shows against its single point, and is then listed as a doubt."}, "known_errors": ["This sort of step missed our check against measurements. Against 4 measured apparent activation energies, of silanes with silica's OH and of water with Al–CH₃, with zero-point terms added, r²SCAN+rVV10 was off by 0.27 eV on average (31% of their mean size), and too low in 2. On the same structures the error was 0.26 eV (30%) in HSE06-D3(BJ), 0.28 eV (33%) in rev-vdW-DF2, 0.48 eV (56%) in RPBE. Of 5 differences over 0.3 eV between those cases, r²SCAN+rVV10 had the right sign in 3, and was off by 0.45 eV (55%) on average. One reference was measured in supercritical CO₂, and one is our slope through two measured rates. No barrier of a metal precursor, or on a nitride, was checked. As a rough test of energies, one molecule's ligand exchanges in r²SCAN+rVV10 released this share of a whole cycle's measured heat, which includes the film's condensation: 72% for Al₂O₃.", "In 97 random steps of this kind, searched with one potential, a second search with twice the tries found a path more than 0.1 eV lower, or one with no barrier, in 16, where barriers averaged 0.9 eV. Three slower ones hadn't ended, and neither search can find a mechanism that wasn't among its routes.", "On our structures, mostly of non-metals, VASP's single points repeated 133 of r²SCAN+rVV10's barriers to 0.008 eV on average (1% of their mean size), and 159 reaction energies to 0.012 eV (1%). A finer k-mesh moved such values by under 0.01 eV on average (under 1%), and by 0.17 eV at most.", "Energies are electronic ones, extrapolated to no smearing, with no zero-point, thermal or entropy terms and no spin–orbit coupling. They hold for this slab and coverage, and the slab's size wasn't varied for this case."], "doubts": ["Some of these results are doubtful; see the notes after them."], "reacting_bonds": {"site_and_mechanism": "at the grafted Sn, with the molecule's hydrogen going straight to the Br", "bonds_to_form": ["H110–Br107", "Sn105–O109"], "bonds_to_break": ["O109–H110"], "bonds_free_to_break_or_stay": ["Sn105–Br107"]}, "outcome": "Three saddles were found on the path. The path's largest rise is from the adsorbed complex to the products apart.", "values": [{"quantity": "barrier", "definition": "The energy of saddle 3 less that of the adsorbed complex. It's the path's largest rise from a minimum to a later saddle. The path itself starts 0.37 eV above the latter, and no barrier between those two was calculated. In RPBE, another of the path's saddles or minima gives a larger value, which is the one given.", "eV": {"r²SCAN+rVV10": 1.58, "HSE06-D3(BJ)": 1.7, "rev-vdW-DF2": 1.42, "RPBE": 1.54, "ωB97M-V": 1.57}, "agreement": "The slab's 4 methods with dispersion span 0.28 eV, or 18% of r²SCAN+rVV10's value.", "zero_point_term_to_add_eV": {"r²SCAN+rVV10": -0.13}}, {"quantity": "saddle's energy from the gas", "definition": "The energy of saddle 3 less that of the reactants apart. It's negative where the saddle lies below the gas's level. In RPBE, another of the path's saddles or minima gives a larger value, which is the one given.", "eV": {"r²SCAN+rVV10": 0.42, "HSE06-D3(BJ)": 0.56, "rev-vdW-DF2": 0.46, "RPBE": 0.92, "ωB97M-V": 0.48}, "agreement": "The slab's 4 methods with dispersion agree on the sign, and span 0.14 eV, or 33% of r²SCAN+rVV10's value. RPBE, without dispersion, has the same sign as r²SCAN+rVV10.", "zero_point_term_to_add_eV": {"r²SCAN+rVV10": -0.04}}, {"quantity": "reverse barrier, out of an earlier well", "definition": "The energy of saddle 2 less that of intermediate 3. It's the largest such rise on the way back from the path's end. Intermediate 3 comes before the step's own change is complete, and from the path's end back to it the largest rise is only 0.01 eV in r²SCAN+rVV10.", "eV": {"r²SCAN+rVV10": 0.64, "HSE06-D3(BJ)": 0.71, "rev-vdW-DF2": 0.58, "RPBE": 0.63, "ωB97M-V": 0.59}, "agreement": "The slab's 4 methods with dispersion span 0.13 eV, or 20% of r²SCAN+rVV10's value.", "zero_point_term_to_add_eV": {"r²SCAN+rVV10": 0.01}}, {"quantity": "largest rise", "definition": "Each method's own largest rise from one state to a later one, between the reactants and the products, among the states that it calculated. In r²SCAN+rVV10 it's from the adsorbed complex to the products apart.", "eV": {"r²SCAN+rVV10": 1.97, "HSE06-D3(BJ)": 2.14, "rev-vdW-DF2": 1.76, "RPBE": 1.54, "ωB97M-V": 1.93}, "agreement": "The slab's 4 methods with dispersion span 0.38 eV, or 19% of r²SCAN+rVV10's value.", "zero_point_term_to_add_eV": {"r²SCAN+rVV10": -0.15}}, {"quantity": "adsorption energy", "definition": "The energy of the adsorbed complex less that of the reactants apart. It's negative where the gas binds. The value includes a change of the surface's own, in which Ga51–O68, In63–O76 and Zn75–O99 parted. Only places near the reacting sites were searched.", "eV": {"r²SCAN+rVV10": -1.16, "HSE06-D3(BJ)": -1.14, "rev-vdW-DF2": -0.96, "RPBE": -0.63, "ωB97M-V": -1.08}, "agreement": "The slab's 4 methods with dispersion agree on the sign, and span 0.20 eV, or 17% of r²SCAN+rVV10's value. RPBE, without dispersion, has the same sign as r²SCAN+rVV10.", "zero_point_term_to_add_eV": {"r²SCAN+rVV10": 0.1}}, {"quantity": "reaction energy", "definition": "The energy of the products apart less that of the reactants apart. It's negative where the step releases energy. The surface after was relaxed from this path's end, and may not be in its lowest form.", "eV": {"r²SCAN+rVV10": 0.81, "HSE06-D3(BJ)": 1.0, "rev-vdW-DF2": 0.8, "RPBE": 0.78, "ωB97M-V": 0.84}, "agreement": "The slab's 4 methods with dispersion agree on the sign, and span 0.20 eV, or 25% of r²SCAN+rVV10's value. RPBE, without dispersion, has the same sign as r²SCAN+rVV10.", "zero_point_term_to_add_eV": {"r²SCAN+rVV10": -0.06}}, {"quantity": "reaction energy to the lowest product found", "definition": "The same equation's energy, to the lowest product of a separate search over sites and conformers, which a learned potential proposed and DFT relaxed. No path to that product was calculated. This case's series take this value. Its route or site, before it relaxed: at the grafted Sn, with the molecule's hydrogen going straight to the Br. In it Ga81 is bonded to O66, O67, O79 and O109; Sn105 is bonded to O69, O82, O79, O109, Br106 and Br107; O109 is bonded to H111, Ga81 and Sn105.", "eV": {"r²SCAN+rVV10": 0.32, "HSE06-D3(BJ)": 0.45, "rev-vdW-DF2": 0.31, "RPBE": 0.05, "ωB97M-V": 0.32}, "agreement": "The slab's 4 methods with dispersion agree on the sign, and span 0.14 eV, or 44% of r²SCAN+rVV10's value. RPBE, without dispersion, has the same sign as r²SCAN+rVV10."}, {"quantity": "reaction energy before anything leaves", "definition": "The energy of the path's end less that of the reactants apart.", "eV": {"r²SCAN+rVV10": 0.41, "HSE06-D3(BJ)": 0.55, "rev-vdW-DF2": 0.44, "RPBE": 0.68, "ωB97M-V": 0.5}, "agreement": "The slab's 4 methods with dispersion agree on the sign, and span 0.14 eV, or 34% of r²SCAN+rVV10's value. RPBE, without dispersion, has the same sign as r²SCAN+rVV10.", "zero_point_term_to_add_eV": {"r²SCAN+rVV10": -0.03}}, {"quantity": "desorption energy of what leaves", "definition": "The energy of the products apart less that of the path's end. It includes the surface's relaxation afterwards, and no barrier to it was searched for.", "eV": {"r²SCAN+rVV10": 0.4, "HSE06-D3(BJ)": 0.45, "rev-vdW-DF2": 0.36, "RPBE": 0.09, "ωB97M-V": 0.34}, "agreement": "The slab's 4 methods with dispersion agree on the sign, and span 0.11 eV, or 27% of r²SCAN+rVV10's value. RPBE, without dispersion, has the same sign as r²SCAN+rVV10.", "zero_point_term_to_add_eV": {"r²SCAN+rVV10": -0.03}}], "rate_constants": {"about": "log₁₀ of rates in s⁻¹ over one saddle at one site, by harmonic transition-state theory. Each takes its method's energies, and r²SCAN+rVV10's quantum vibrations of the atoms that the zero-point terms cover, with those under 50 cm⁻¹ raised to that. The spread is that of the methods with dispersion. It isn't the whole error, since tunnelling, other paths, anharmonic motion and the other atoms' entropy are left out. None is given where a barrier is too low for the theory, or from a molecule that the method binds by under 3kT. They haven't been checked against measurements, and aren't rates of growth or etching.", "tables": [{"of": "From the gas over saddle 3. It's for a free site and an ideal gas at 1 Torr, and holds while adsorbed molecules mostly desorb again. None is given where they would mostly fill the site. In RPBE another saddle or minimum gives a larger rise, so there the step is probably slower. The products lie above this saddle, so the whole step can be far slower.", "rates": [{"celsius": 200, "log10_per_second": {"r²SCAN+rVV10": null, "HSE06-D3(BJ)": null, "rev-vdW-DF2": -1.8, "RPBE": -4.7, "ωB97M-V": null}}, {"celsius": 300, "log10_per_second": {"r²SCAN+rVV10": -0.7, "HSE06-D3(BJ)": -1.9, "rev-vdW-DF2": -1.0, "RPBE": -3.4, "ωB97M-V": -1.2}, "spread_in_decades": 1.2}, {"celsius": 400, "log10_per_second": {"r²SCAN+rVV10": -0.2, "HSE06-D3(BJ)": -1.2, "rev-vdW-DF2": -0.4, "RPBE": -2.4, "ωB97M-V": -0.6}, "spread_in_decades": 1.0}]}, {"of": "From the adsorbed complex over saddle 3. The molecule can desorb instead, so this doesn't rank gases by how readily they react. In RPBE another saddle or minimum gives a larger rise, so there the step is probably slower. The products lie above this saddle, so the whole step can be far slower.", "rates": [{"celsius": 100, "log10_per_second": {"r²SCAN+rVV10": -6.5, "HSE06-D3(BJ)": -8.1, "rev-vdW-DF2": -4.3, "RPBE": -3.4, "ωB97M-V": -6.3}, "spread_in_decades": 3.8}, {"celsius": 200, "log10_per_second": {"r²SCAN+rVV10": -2.3, "HSE06-D3(BJ)": -3.5, "rev-vdW-DF2": -0.5, "RPBE": 0.2, "ωB97M-V": -2.1}, "spread_in_decades": 3.0}, {"celsius": 300, "log10_per_second": {"r²SCAN+rVV10": 0.5, "HSE06-D3(BJ)": -0.5, "rev-vdW-DF2": 1.9, "RPBE": 2.5, "ωB97M-V": 0.6}, "spread_in_decades": 2.4}, {"celsius": 400, "log10_per_second": {"r²SCAN+rVV10": 2.5, "HSE06-D3(BJ)": 1.6, "rev-vdW-DF2": 3.7, "RPBE": 4.2, "ωB97M-V": 2.6}, "spread_in_decades": 2.1}]}, {"of": "Backwards from intermediate 3 over saddle 2.", "rates": [{"celsius": 100, "log10_per_second": {"r²SCAN+rVV10": 3.8, "HSE06-D3(BJ)": 2.8, "rev-vdW-DF2": 4.6, "RPBE": 4.0, "ωB97M-V": 4.5}, "spread_in_decades": 1.8}, {"celsius": 200, "log10_per_second": {"r²SCAN+rVV10": 5.7, "HSE06-D3(BJ)": 4.9, "rev-vdW-DF2": 6.4, "RPBE": 5.8, "ωB97M-V": 6.2}, "spread_in_decades": 1.5}, {"celsius": 300, "log10_per_second": {"r²SCAN+rVV10": 6.9, "HSE06-D3(BJ)": 6.3, "rev-vdW-DF2": 7.5, "RPBE": 7.1, "ωB97M-V": 7.4}, "spread_in_decades": 1.2}, {"celsius": 400, "log10_per_second": {"r²SCAN+rVV10": 7.8, "HSE06-D3(BJ)": 7.3, "rev-vdW-DF2": 8.3, "RPBE": 7.9, "ωB97M-V": 8.2}, "spread_in_decades": 1.0}]}]}, "notes": ["Where two minima follow each other on the path, the saddle between them wasn't located. They can differ in conformation or in bonding."], "states": {"about": "All of these are r²SCAN+rVV10's, unless a key names another method. An atom's number is its place in the cell, and a bonded neighbour is any atom within about 1.3 times the sum of the covalent radii, which at a saddle can be a mere contact. Energies count from the surface before the step, with any arriving gas far away. An imaginary wavenumber is from DFT's curvature along a direction that the optimiser's model gave, so its size is a lower limit. Stiff vibrations are the harmonic ones above 1300 cm⁻¹, of the atoms around the reacting bonds alone. A slab's gap and edges are those of the whole thin slab at its k-points, surface states and underside included, so they aren't the material's own. Where a molecule has no bound empty level, its LUMO is a state of its box. The dipole is the whole cell's, and is positive where its positive end is on top.", "in_order": [{"state": "the surface before the step", "is": "a minimum", "lengths_Å": {"Sn105–Br107": 2.56}, "bonded_neighbours_Å": {"Sn105": "O69 2.10, O82 2.11, O79 2.16, Br106 2.51, Br107 2.56, Br108 2.66", "Br107": "Sn105 2.56"}, "bader_charges_e": {"Sn105": 2.19, "Br107": -0.55}, "gap_eV": {"r²SCAN+rVV10": 2.03, "HSE06-D3(BJ)": 3.15}, "band_edges_from_the_vacuum_eV": {"r²SCAN+rVV10": {"highest_filled": -6.9, "lowest_empty": -4.88}, "HSE06-D3(BJ)": {"highest_filled": -7.72, "lowest_empty": -4.57}}, "dipole_e_Å": -0.93}, {"state": "the arriving gas", "is": "a molecule of H₂O", "lengths_Å": {"O109–H110": 0.96}, "stiff_vibrations_per_cm": [1642, 3811, 3913], "bonded_neighbours_Å": {"O109": "H110 0.96, H111 0.96", "H110": "O109 0.96"}, "bader_charges_e": {"O109": -1.13, "H110": 0.57}, "homo_lumo_gap_eV": {"r²SCAN+rVV10": 7.22, "HSE06-D3(BJ)": 7.97}}, {"state": "the adsorbed complex", "is": "a minimum off the path, the lowest that was found with the gas whole, which may lie at another site", "energy_eV": -1.16, "lengths_Å": {"O109–H110": 1.04, "O109–In63": 2.2, "H110–O76": 1.48}, "stiff_vibrations_per_cm": [1695, 2423, 3803], "bonded_neighbours_Å": {"In63": "O82 2.05, O68 2.07, O99 2.08, O109 2.20, O74 2.23, Br107 3.20", "O76": "H104 0.97, Ga65 1.83", "O109": "H111 0.96, H110 1.04, In63 2.20", "H110": "O109 1.04"}, "bader_charges_e": {"In63": 1.96, "O76": -1.25, "O109": -1.22, "H110": 0.66, "sum over the atoms from the gas": 0.04}, "gap_eV": {"r²SCAN+rVV10": 2.22, "HSE06-D3(BJ)": 3.11}, "dipole_e_Å": -0.89, "other_bonds_since_the_reactants": "Zn62–O99, In63–Br107 and In63–O109 formed, and Ga51–O68, In63–O72, In63–O76 and Zn75–O99 parted"}, {"state": "the path's start", "is": "a minimum", "energy_eV": -0.79, "lengths_Å": {"H110–Br107": 4.51, "Sn105–O109": 5.25, "O109–H110": 0.96, "Sn105–Br107": 2.57}, "other_bonds_since_the_reactants": "Ga65–O66 parted"}, {"state": "saddle 1", "is": "a saddle", "energy_eV": 0.24, "lengths_Å": {"H110–Br107": 2.77, "Sn105–O109": 2.97, "O109–H110": 0.96, "Sn105–Br107": 2.58}, "angles_deg": {"O109–H110–Br107": 95, "Sn105–Br107–H110": 80, "H110–O109–Sn105": 111, "Br107–Sn105–O109": 65}, "imaginary_wavenumber_per_cm": 49, "stiff_vibrations_per_cm": [1587, 3757, 3871], "bonded_neighbours_Å": {"Sn105": "O82 2.05, O79 2.06, O69 2.15, Br106 2.46, Br107 2.58", "Br107": "Sn105 2.58", "O109": "H110 0.96, H111 0.96", "H110": "O109 0.96"}, "bader_charges_e": {"Sn105": 2.22, "Br107": -0.53, "O109": -1.18, "H110": 0.58}, "gap_eV": {"r²SCAN+rVV10": 2.02, "HSE06-D3(BJ)": 3.16}, "dipole_e_Å": -0.68, "other_bonds_since_the_reactants": "O42–Ga81 and Sn105–Br108 parted"}, {"state": "intermediate 1", "is": "a minimum", "energy_eV": 0.15, "lengths_Å": {"H110–Br107": 2.69, "Sn105–O109": 2.33, "O109–H110": 0.97, "Sn105–Br107": 2.62}, "other_bonds_since_the_reactants": "O42–Ga81 and Sn105–Br108 parted"}, {"state": "saddle 2", "is": "a saddle", "energy_eV": 0.35, "lengths_Å": {"H110–Br107": 2.32, "Sn105–O109": 2.38, "O109–H110": 0.97, "Sn105–Br107": 2.96}, "angles_deg": {"O109–H110–Br107": 119, "Sn105–Br107–H110": 63, "H110–O109–Sn105": 108, "Br107–Sn105–O109": 65}, "imaginary_wavenumber_per_cm": 44, "stiff_vibrations_per_cm": [1525, 3585, 3747], "bonded_neighbours_Å": {"Sn105": "O79 2.08, O82 2.10, O69 2.14, O109 2.38, Br106 2.47, Br108 2.85, Br107 2.96", "Br107": "Sn105 2.96", "O109": "H111 0.97, H110 0.97, Sn105 2.38", "H110": "O109 0.97"}, "bader_charges_e": {"Sn105": 2.27, "Br107": -0.65, "O109": -1.19, "H110": 0.61}, "gap_eV": {"r²SCAN+rVV10": 1.99, "HSE06-D3(BJ)": 3.04}, "dipole_e_Å": -0.86}, {"state": "intermediate 2", "is": "a minimum", "energy_eV": -0.24, "lengths_Å": {"H110–Br107": 1.99, "Sn105–O109": 2.15, "O109–H110": 1.02, "Sn105–Br107": 4.57}, "other_bonds_since_the_reactants": "Zn62–Br107 formed"}, {"state": "intermediate 3", "is": "a minimum", "energy_eV": -0.29, "lengths_Å": {"H110–Br107": 1.99, "Sn105–O109": 2.18, "O109–H110": 1.02, "Sn105–Br107": 4.57}, "stiff_vibrations_per_cm": [1576, 2759, 3767], "bonded_neighbours_Å": {"Sn105": "O69 2.05, O82 2.09, O79 2.12, O109 2.18, Br106 2.50, Br108 2.58", "Br107": "Zn62 2.72", "O109": "H111 0.97, H110 1.02, Sn105 2.18", "H110": "O109 1.02"}, "bader_charges_e": {"Sn105": 2.32, "Br107": -0.66, "O109": -1.22, "H110": 0.61}, "gap_eV": {"r²SCAN+rVV10": 1.96, "HSE06-D3(BJ)": 3.07}, "dipole_e_Å": -0.79, "other_bonds_since_the_reactants": "Zn62–Br107 formed"}, {"state": "saddle 3", "is": "a saddle", "energy_eV": 0.42, "lengths_Å": {"H110–Br107": 1.44, "Sn105–O109": 2.1, "O109–H110": 2.62, "Sn105–Br107": 4.83}, "angles_deg": {"O109–H110–Br107": 131, "Sn105–Br107–H110": 12, "H110–O109–Sn105": 93, "Br107–Sn105–O109": 47}, "imaginary_wavenumber_per_cm": 165, "stiff_vibrations_per_cm": [2441, 3779], "bonded_neighbours_Å": {"Sn105": "O82 2.09, O109 2.10, O69 2.10, O79 2.14, Br106 2.52, Br108 2.59", "Br107": "H110 1.44", "O109": "H111 0.97, Sn105 2.10, Ga70 2.20", "H110": "Br107 1.44"}, "bader_charges_e": {"Sn105": 2.31, "Br107": -0.2, "O109": -1.23, "H110": 0.2}, "gap_eV": {"r²SCAN+rVV10": 1.98, "HSE06-D3(BJ)": 3.11}, "dipole_e_Å": -0.8, "other_bonds_since_the_reactants": "Ga70–O109 formed"}, {"state": "the path's end", "is": "a minimum", "energy_eV": 0.41, "lengths_Å": {"H110–Br107": 1.45, "Sn105–O109": 2.09, "O109–H110": 3.0, "Sn105–Br107": 4.76}, "stiff_vibrations_per_cm": [2220, 3789], "bonded_neighbours_Å": {"Sn105": "O82 2.08, O109 2.09, O69 2.11, O79 2.14, Br106 2.54, Br108 2.58", "Br107": "H110 1.45", "O109": "H111 0.96, Sn105 2.09, Ga70 2.17", "H110": "Br107 1.45"}, "bader_charges_e": {"Sn105": 2.31, "Br107": -0.25, "O109": -1.23, "H110": 0.21}, "gap_eV": {"r²SCAN+rVV10": 1.97, "HSE06-D3(BJ)": 3.1}, "dipole_e_Å": -0.82, "other_bonds_since_the_reactants": "Ga70–O109 formed"}, {"state": "the surface after the step", "is": "a minimum", "lengths_Å": {"Sn105–O109": 2.09}, "stiff_vibrations_per_cm": [3793], "bonded_neighbours_Å": {"Sn105": "O109 2.09, O82 2.09, O69 2.11, O79 2.15, Br106 2.50, Br108 2.62", "O109": "H111 0.96, Sn105 2.09, Ga70 2.18"}, "bader_charges_e": {"Sn105": 2.31, "O109": -1.23}, "gap_eV": {"r²SCAN+rVV10": 1.97, "HSE06-D3(BJ)": 3.11}, "band_edges_from_the_vacuum_eV": {"r²SCAN+rVV10": {"highest_filled": -6.52, "lowest_empty": -4.54}, "HSE06-D3(BJ)": {"highest_filled": -7.33, "lowest_empty": -4.23}}, "dipole_e_Å": -0.71, "other_bonds_since_the_reactants": "Ga70–O109 formed"}, {"state": "the leaving gas", "is": "a molecule of HBr", "lengths_Å": {"H110–Br107": 1.42}, "stiff_vibrations_per_cm": [2638], "bonded_neighbours_Å": {"Br107": "H110 1.42", "H110": "Br107 1.42"}, "bader_charges_e": {"Br107": -0.13, "H110": 0.13}, "homo_lumo_gap_eV": {"r²SCAN+rVV10": 6.8, "HSE06-D3(BJ)": 7.32}}]}, "structures": {"about": "Positions in Å of the reacting groups and the atoms that hold them, with the vacuum along +z. The slab is periodic in its plane, so two bonded atoms may be printed a cell apart. The minima and saddles are r²SCAN+rVV10's.", "the path's start": "O69 10.50 6.49 16.70; Ga70 8.30 3.17 15.12; O79 8.55 4.80 15.91; O82 11.35 4.10 17.18; Sn105 9.56 4.99 17.81; Br106 10.50 5.61 20.05; Br107 8.43 2.75 18.38; Br108 7.43 6.56 18.18; O109 3.98 5.16 17.71; H110 4.56 5.05 18.48; H111 4.55 5.61 17.03", "saddle 1": "O69 10.45 6.35 16.70; Ga70 8.33 3.20 15.15; O79 8.41 4.62 16.36; O82 11.63 4.11 17.22; Sn105 9.78 4.69 17.89; Br106 10.27 5.74 20.07; Br107 9.47 2.25 18.66; Br108 7.25 7.03 18.39; O109 7.14 4.09 19.12; H110 6.88 3.18 18.93; H111 6.35 4.64 19.00", "saddle 2": "O69 10.47 6.38 16.65; Ga70 8.33 3.08 15.05; O79 8.48 4.60 16.09; O82 11.44 4.07 17.13; Sn105 9.60 4.82 17.83; Br106 10.48 5.40 20.06; Br107 9.62 1.93 18.48; Br108 7.59 6.81 18.12; O109 7.60 3.99 18.81; H110 7.60 3.02 18.71; H111 6.81 4.37 18.40", "saddle 3": "O69 10.62 6.49 16.80; Ga70 8.41 3.11 15.31; O79 8.74 4.90 15.70; O82 11.39 4.06 17.14; Sn105 9.55 4.90 17.67; Br106 10.22 4.62 20.09; Br107 10.00 0.63 19.90; Br108 7.54 6.42 18.27; O109 8.54 3.07 17.50; H110 9.84 2.01 19.51; H111 7.68 3.13 17.94", "the path's end": "O69 10.62 6.49 16.81; Ga70 8.40 3.11 15.31; O79 8.74 4.90 15.69; O82 11.39 4.06 17.14; Sn105 9.55 4.89 17.67; Br106 10.24 4.57 20.09; Br107 10.21 0.78 19.96; Br108 7.57 6.42 18.30; O109 8.54 3.08 17.48; H110 10.17 2.23 19.84; H111 7.69 3.10 17.95"}, "notes_on_the_results": {"doubts": ["By saddle 1, Sn105–Br108 parted too. The equation doesn't show that, and the energies include it.", "Another proposed path, which might be lower, came to nothing in DFT. It reacted in another way first.", "At saddle 3 none of the step's own bonds is clearly forming or breaking: each is either well beyond a bond's length or little changed by the unstable mode, in which H110 moves most. So it's either a very loose saddle or that of another motion on the way, such as a group's turning. Values that rest on it are this path's, and a better path may lie lower.", "In the adsorbed complex, from which the barrier counts, the gas is bonded to In63 and not to the reacting site. By the saddle that hold has given way to Ga70–O109, and the value includes that change."]}, "run_times": ["search for the lowest product with the learned potential PET-MAD and D3(BJ), 2 runs (110 to 111 atoms): 340 to 663 s each on 16 vCPUs (AMD EPYC).", "first guesses at the step's saddles with the learned potential PET-MAD and D3(BJ), 2 runs (110 to 111 atoms): 303 to 405 s each on 16 vCPUs (AMD EPYC, Intel Xeon).", "relaxations with a learned potential, and not DFT, 3 runs (108 to 111 atoms): 24 to 60 s each on one shared H100.", "checks of the proposed structures with the learned potential PET-MAD and D3(BJ), 3 runs (110 to 111 atoms): 40 to 183 s each on 8 vCPUs (AMD EPYC, Intel Xeon).", "r²SCAN+rVV10 relaxation in our DFT code, with the learned potential PET-MAD choosing the steps, 17 runs (105 to 111 atoms): 34 to 162 s each on 16 vCPUs (AMD EPYC, Intel Xeon).", "r²SCAN+rVV10 single point in our DFT code, with a search for lower electronic states, 25 runs (105 to 111 atoms): 49 to 185 s each on 16 vCPUs (AMD EPYC, Intel Xeon).", "r²SCAN+rVV10 relaxation of a molecule in our DFT code, with the learned potential PET-MAD choosing the steps, 3 runs (2 to 5 atoms): 12 to 19 s each on 8 vCPUs (AMD EPYC, Intel Xeon).", "r²SCAN+rVV10 single point of a molecule in our DFT code, with a search for lower electronic states, 3 runs (2 to 5 atoms): 15 to 22 s each on 8 vCPUs (AMD EPYC, Intel Xeon).", "relaxations with the learned potential PET-MAD and D3(BJ), 2 runs (108 to 109 atoms): 107 to 218 s each on 16 vCPUs (Intel Xeon).", "search for the step's paths with the learned potential PET-MAD and D3(BJ) (111 atoms): 9,754 s on 16 vCPUs (Intel Xeon).", "searches for saddles and their ends with a learned potential, and not DFT, 3 runs (111 atoms): 36 to 816 s each on one shared H100.", "turning groups about their bonds, with no energies: 2 s on 4 vCPUs (AMD EPYC).", "r²SCAN+rVV10 search for saddles and their ends in our DFT code, with the learned potential PET-MAD choosing the steps (111 atoms): 8,976 s on 16 vCPUs (Intel Xeon).", "rev-vdW-DF2 single point in our DFT code, with a search for lower electronic states, 3 runs (108 to 111 atoms): 48 to 64 s each on 16 vCPUs (AMD EPYC, Intel Xeon, Intel Xeon 6975P-C).", "RPBE single point in our DFT code, with a search for lower electronic states, 3 runs (108 to 111 atoms): 43 to 77 s each on 16 vCPUs (Intel Xeon).", "HSE06-D3(BJ) single point in our DFT code, with a search for lower electronic states, 3 runs (108 to 111 atoms): 16 to 19 s each on one H100.", "ωB97M-V single point in our DFT code, with a search for lower electronic states, 3 runs (108 to 111 atoms): 28 to 32 s each on one H100.", "rev-vdW-DF2 single point of a molecule in our DFT code, with a search for lower electronic states, 2 runs (2 to 3 atoms): 11 to 15 s each on 8 vCPUs (AMD EPYC).", "RPBE single point of a molecule in our DFT code, with a search for lower electronic states, 2 runs (2 to 3 atoms): 6 to 9 s each on 8 vCPUs (AMD EPYC).", "HSE06-D3(BJ) single point of a molecule in our DFT code, with a search for lower electronic states, 2 runs (2 to 3 atoms): 12 to 17 s each on 8 vCPUs (AMD EPYC).", "ωB97M-V single point of a molecule in our DFT code, with a search for lower electronic states, 2 runs (2 to 3 atoms): 26 to 34 s each on 8 vCPUs (AMD EPYC).", "rev-vdW-DF2 single points on 6 structures in our DFT code, with a search for lower electronic states (111 atoms): 260 s on 16 vCPUs (AMD EPYC).", "RPBE single points on 6 structures in our DFT code, with a search for lower electronic states (111 atoms): 452 s on 16 vCPUs (AMD EPYC).", "HSE06-D3(BJ) single points on 6 structures in our DFT code, with a search for lower electronic states (111 atoms): 86 s on one H100.", "ωB97M-V single points on 6 structures in our DFT code, with a search for lower electronic states (111 atoms): 167 s on one H100.", "r²SCAN+rVV10 force constants by finite differences in our DFT code, 8 runs (108 to 111 atoms): 342 to 720 s each on 16 vCPUs (AMD EPYC, Intel Xeon).", "r²SCAN+rVV10 force constants by finite differences in our DFT code, 2 runs (2 to 3 atoms): 28 to 35 s each on 8 vCPUs (AMD EPYC)."]}